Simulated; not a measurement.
{"formula": "Y2NiIrSi4", "space_group": "Amm2", "property": "orbital make-up of the electronic states", "method": {"name": "r²SCAN, with Löwdin's projections of the states", "program": "our DFT code", "known_error": "In our tests on 61 crystals, our DFT code and VASP agreed within 0.05 eV on a centre and 1 point on a share nine times in ten, but another choice of orbitals often changes a share by 10 to 60% of itself, and typically moves a centre by 0.1 eV, or by 0.3 for an early metal's d and 0.7 for a metal's p."}, "notes": ["Our DFT code projects the states on free atoms' orbitals, made orthogonal by Löwdin's method, and our own script averages over energy, so counts and shares are approximate.", "A shell's centre is the mean energy of the middle 80% of its filled states, over all its element's atoms, and its marks are the means around their 10% and 90% points. Its count includes its share of the bonds, so a formally empty shell has one too.", "Energies are from the Fermi level, and states are counted down to −12 eV, or −17 for Y 4d and Si 3p. A shell may have gaps between its marks, so its centre is a mean and needn't be a level. Weight in a distant band can pull a mark far out, and the centre too.", "Densities of states are of both spins, and are converged to about 5%, except beside narrow peaks and in dips. Those at the Fermi level are averaged over about 0.1 eV, so beside a steep edge they take in its tail.", "The rest of the states lies in shells that aren't named, such as most elements' outer s, or in no orbital, as between the atoms. Most metals' empty p shells aren't projected on, so their neighbours' counts and shares take in part of that weight.", "The d shell of Y is wide enough to take in part of the neighbours' states, so its weight in the filled states and at the Fermi level can be too high.", "These states are calculated without spin–orbit coupling, which would split Ir 5d."], "values": {"filled_shells": {"Y 4d": {"electrons_per_atom": 2.2, "centre_eV": -2.86, "lower_mark_eV": -8.2, "upper_mark_eV": -0.4}, "Ni 3d": {"electrons_per_atom": 8.9, "centre_eV": -2.64, "lower_mark_eV": -4.1, "upper_mark_eV": -1.4}, "Ir 5d": {"electrons_per_atom": 8.2, "centre_eV": -3.65, "lower_mark_eV": -6.2, "upper_mark_eV": -1.4}, "Si 3p": {"electrons_per_atom": 2.9, "centre_eV": -3.88, "lower_mark_eV": -7.7, "upper_mark_eV": -1.0}}, "states_at_the_fermi_level_per_eV_per_atom": 0.38, "mean_states_per_eV_per_atom_in_ranges_from_the_fermi_level": {"−1.5 to 0 eV": 0.5, "−0.3 to 0 eV": 0.39, "0 to 0.3 eV": 0.37, "0 to 1.5 eV": 0.29}, "shares_at_the_fermi_level_percent": {"Y 4d": 33, "Si 3p": 30, "Ni 3d": 11, "Ir 5d": 10, "the rest": 16}, "states_at_the_fermi_level_per_eV_per_atom_of_its_element": {"Y 4d": 0.5, "Ni 3d": 0.32, "Ir 5d": 0.31, "Si 3p": 0.23}}, "structure": {"cell": {"a": 4.039, "b": 4.068, "c": 16.578}, "sites": [["Y", "2a", 0, 0, 0], ["Y", "2b", 0.5, 0, 0.2108], ["Ni", "2a", 0, 0, 0.778], ["Ir", "2b", 0.5, 0, 0.4241], ["Si", "2a", 0, 0, 0.3474], ["Si", "2a", 0, 0, 0.6434], ["Si", "2b", 0.5, 0, 0.5654], ["Si", "2b", 0.5, 0, 0.8474]], "relaxed_in": "r²SCAN", "starting_structure": "a calculated one from the Open Quantum Materials Database"}, "ground_state": {"method": "r²SCAN", "program": "our DFT code", "energy_above_hull_meV_per_atom": 23, "magnetic_order": "none"}, "notes_on_the_results": {"notes": ["Within 1.5 eV of the Fermi level the density of states, per eV and atom and averaged over about 0.1 eV, is highest (0.58) at −0.95 eV. Within 1.5 eV of the Fermi level it is lowest (0.22) at +0.80 eV."]}, "run_times": {"this_property": ["Our DFT code, r²SCAN single point with density of states (8 atoms, 9×9×9 k-mesh, 4,624-point k-mesh for the density of states): 47 s on 16 vCPUs (AMD EPYC)."]}}